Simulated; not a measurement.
{"formula": "RhGeRuO6", "space_group": "P4_2nm", "property": "Bader charges", "method": {"name": "r²SCAN, with Bader's analysis of the density", "program": "our DFT code", "known_error": "In our tests on over 100 crystals, our DFT code's and VASP's mean charges of an element differed by 0.01 e in the median, and by about 0.3 e at most, in perchlorates, where our DFT code's match a calculation with all the electrons."}, "notes": ["A Bader charge is not an oxidation state: in a salt it's usually smaller, and in an alloy it also counts how the atoms share the space.", "Our own script averages the atoms' charges, and gives any maximum of the density on a bond between two like atoms of a non-metal or metalloid to those atoms.", "Electrons between the atoms, as in an electride, count as an atom's unless the density has a maximum there.", "The remaining notes are on the crystal's structure and ground state.", "Without a U, r²SCAN can turn an insulating oxide or halide with moments into a metal.", "r²SCAN can give a metal moments that are too large, or that the real one lacks, and can choose the wrong order."], "caution": "The crystal's structure or ground state is in some doubt; see the notes after the results.", "values": {"mean_charges_e": {"Rh": 1.64, "Ge": 2.53, "Ru": 1.98, "O": -1.03}, "mean_basin_volumes_Å3": {"Rh": 10.8, "Ge": 6.3, "Ru": 10.3, "O": 10.6}}, "structure": {"cell": {"a": 4.465, "c": 9.11}, "sites": [["Rh", "2a", 0, 0, 0], ["Ge", "2a", 0, 0, 0.3324], ["Ru", "2a", 0, 0, 0.6634], ["O", "4c", 0.1899, 0.1899, 0.495], ["O", "4c", 0.1938, 0.1938, 0.1719], ["O", "4c", 0.2003, 0.2003, 0.8313]], "relaxed_in": "r²SCAN", "starting_structure": "a calculated one from the Alexandria database"}, "ground_state": {"method": "r²SCAN", "program": "our DFT code", "energy_above_hull_meV_per_atom": 47, "magnetic_order": "ferromagnetic"}, "notes_on_the_results": {"notes": ["The remaining notes are on the crystal's structure and ground state.", "The ground state leaves out spin–orbit coupling, which is strong on Ru, and can change or remove the moments, and with them the order and any gap."]}, "run_times": {"this_property": ["Our DFT code, r²SCAN single point with Bader charges (18 atoms, 512 k-points, spin-polarised): 50 s on 16 vCPUs (AMD EPYC)."]}}